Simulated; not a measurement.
{"subject": "Segregation of P in place of Cu to the coincidence interface of Al-terminated θ-CuAl2(001) with TiN(001)", "series": ["Guests in place of Cu at the coincidence interface of Al-terminated θ-CuAl2(001) with TiN(001), in which the guest changes", "P in place of Cu at the interfaces of CuAl2 (θ phase), in which the other material or the faces that meet changes"], "method": "Plane-wave PAW r²SCAN, at a cutoff of 510 eV, with no spin–orbit coupling, zero-point energy or entropy. The periodic cell has 136 sites and one guest for every 0.72 nm² of the interface, 8.5 Å from its images. Its size is fixed, and its second interface, whose atoms are held, is 15.1 Å away across the CuAl2. The learned potential PET-MAD proposed forms at the interface from 18 starts. r²SCAN relaxed 3 of those forms, mostly the likeliest to be lowest. The perfect crystal, in a cell of 96 sites, was searched likewise. Throughout, the perfect crystal included, the guest replaces one Cu atom. It may prefer another sort of site, which isn't compared here. A guest beside a vacancy wasn't tried, and a large one may lie lower there. Nor was it tried on the sites of the TiN or inside that, where it may lie lower. Relaxations ran to 0.015 eV/Å, looser than the program's default, on 5 k-points with a Gaussian smearing of 0.25 eV. Each energy is a single point on 35 k-points, at a smearing of 0.15 eV, with a search for lower electronic states, extrapolated to no smearing. In those the program solves a few k-points and interpolates to the rest, which isn't its default, and the search's trials take a coarser mesh. The other cells' meshes are about as dense. The other methods are such single points on r²SCAN's lowest structures, scaled to their own volume of CuAl2: PBEsol (480 eV, lengths × 1.0011) and RPBE (480 eV, lengths × 1.0199). Neighbours are an element's atoms up to 1.25 times as far as its nearest. A Bader charge is left out where the program warned that the basins are ill-defined. A segregation energy is a form's energy less that of the guest's lowest form in the perfect crystal, so a negative one means that the interface binds it. Whether the guest would dissolve or precipitate isn't tested.", "known_errors": "In our tests on 6 cases at interfaces, twice the area moved the lowest segregation energy by 0.04 eV on average (8% of the mean size, and at most 0.11 eV), and the change in the work of separation by 0.07 eV on average (8% of the mean size, and at most 0.18 eV). Harder searches on other potentials found a form over 0.05 eV lower, in the bulk or at the interface, in none of 20 random cases, and on the faces in 4 of 20. None of those tests had a compound wire or SiO2. ", "lab_check": "Too few measurements could be compared to pass or fail our segregation energies at interfaces. Against the only one, a loosely measured enthalpy at Al's interface with Al₂O₃, r²SCAN bound the guest too weakly, by 57% of the measured size.", "clean_interface": {"method": "r²SCAN", "surface_cells_of_wire_and_partner": [1, 4], "angle_between_their_shortest_lattice_vectors_deg": 0.0, "wire_strain_percent": 0, "partner_principal_strains_percent": [0.3, 0.3], "wire_thickness_A": 15.1, "partner_thickness_A": 8.5, "wire_atoms_in_a_full_layer": 12, "wire_atoms_added_at_the_interface": 0, "wires_outer_layers": [{"atoms": 8, "spacing_from_the_partners_first_layer_A": 2.02}, {"atoms": 4, "spacing_from_the_partners_first_layer_A": 3.23}], "pairs_across_the_interface": {"Al-N": {"shortest_A": 1.96, "within_2.3_A": {"pairs_per_nm2": 11.1, "mean_A": 1.96}}, "Al-Ti": {"shortest_A": 2.92, "within_3.37_A": {"pairs_per_nm2": 44.4, "mean_A": 2.97}}, "Cu-N": {"shortest_A": 3.82}, "Cu-Ti": {"shortest_A": 3.28, "within_3.5_A": {"pairs_per_nm2": 5.6, "mean_A": 3.28}}}, "work_of_separation_J_m2": 1.68, "work_of_adhesion_against_a_perfect_face_J_m2": 1.68, "work_of_parting_one_layer_within_the_wire_J_m2": 2.53, "found_by": "learned potentials' searches over translations and the number of the wire's formula units, with the lowest forms relaxed in r²SCAN. The orientation and termination were chosen, and the interface was kept sharp."}, "in_the_perfect_crystal": [{"form": "in place of Cu", "r²SCAN": {"site_without_the_guest": {"neighbours": "2 Cu at a mean 2.40 Å and 8 Al at a mean 2.56 Å", "Voronoi_volume_A3": 12.1}, "guest_to_neighbours_A": {"Cu": [2.37, 2.37], "Al": [2.65, 2.65, 2.65, 2.65, 2.65, 2.65, 2.65, 2.66]}, "guest_Voronoi_volume_A3": 13.2, "largest_move_of_the_host_A": 0.1, "guest_Bader_charge_e": -2.15}}], "at_the_interface": [{"form": "off its site, 1.7 Å from the plane, with one Cu site left empty 2.6 Å away", "such_places_per_nm2": 5.55, "r²SCAN": {"site_without_the_guest": {"neighbours": "8 Al at a mean 2.55 Å, 1 Cu at a mean 2.51 Å and 1 Ti at a mean 3.28 Å", "Voronoi_volume_A3": 13.1}, "guest_off_that_site_A": 2.58, "guest_to_neighbours_A": {"Al": [2.37, 2.44, 2.46, 2.55, 2.73], "Ti": [2.8], "Cu": [2.87, 3.45], "N": [3.11, 3.35, 3.47, 3.74]}, "guest_Voronoi_volume_A3": 15.8, "largest_move_of_the_host_A": 1.03, "guest_Bader_charge_e": -2.2, "segregation_energy_eV": -0.15}}], "lowest_form": {"segregation_energy_eV": {"r²SCAN": -0.15, "PBEsol": 0.19, "RPBE": -0.07}, "agreement": "The methods disagree on the sign. In r²SCAN and RPBE the interface binds the guest. In PBEsol the guest prefers the bulk. They span 0.34 eV, or 179% of the largest."}, "cohesion": {"method": "The cell is parted between its two materials by 13 Å of vacuum, with a dipole correction, and relaxed. The change in the work of separation is the guest's energy on the faces less that in its lowest form at the interface (Rice and Wang's measure), so a positive one strengthens it and a negative one embrittles it. This is ideal brittle parting, with no plasticity, and it matters only as far as the guest gathers there. r²SCAN relaxed 3 of the potential's forms on the faces. The two materials stay joined at the cell's second interface.", "lab_check": "This sort missed its lab check, of the sign of a guest's effect on adhesion. With the guest in the lowest form that counted on either face, r²SCAN (in some cases r²SCAN+rVV10) had the right sign in 12 of 13 cases where it lowers a measured adhesion, and in 6 of 11 where it raises one (3 of 11 before we found values on oxides' faces unsound, and stopped counting them). With the guest kept on the wire's face those were 9 of 13 and 9 of 11. Most of the measurements are loose, and a bare face can be far more reactive than a real one.", "with_the_guest_on_the_face_of_the_wire": {"form": "1.2 Å beyond the outermost plane of the face of CuAl2, with one Cu site left empty 2.1 Å away", "r²SCAN": {"site_without_the_guest": {"neighbours": "8 Al at a mean 2.54 Å and 1 Cu at a mean 2.46 Å", "Voronoi_volume_A3": 13.7}, "guest_off_that_site_A": 2.11, "guest_to_neighbours_A": {"Al": [2.45, 2.45, 2.46, 2.46]}, "largest_move_of_the_host_A": 0.11, "change_in_work_function_eV": 0.43, "segregation_energy_eV": -1.19}, "change_in_work_of_separation_eV_per_guest": {"r²SCAN": -1.04, "PBEsol": -1.02, "RPBE": -0.98}, "at_this_coverage": {"r²SCAN": {"J_m2": -0.23, "percent_of_the_clean_work": -13.8}}, "agreement": "The methods agree on the sign. In r²SCAN, PBEsol and RPBE it lowers the work of separation of the interface. They span 0.06 eV, or 6% of the largest."}, "with_the_guest_on_the_face_of_the_other_material": {"form": "1.6 Å beyond the outermost plane of the face of TiN, with one Cu site left empty on the other face", "r²SCAN": {"site_without_the_guest": {"neighbours": "8 Al at a mean 2.54 Å and 1 Cu at a mean 2.46 Å", "Voronoi_volume_A3": 13.7}, "guest_to_neighbours_A": {"N": [1.74]}, "largest_move_of_the_host_A": 0.32, "guest_Bader_charge_e": -0.1, "change_in_work_function_eV": 0.82, "segregation_energy_eV": 0.08}, "change_in_work_of_separation_eV_per_guest": {"r²SCAN": 0.23, "PBEsol": 0.26, "RPBE": 0.3}, "at_this_coverage": {"r²SCAN": {"J_m2": 0.05, "percent_of_the_clean_work": 3.0}}, "agreement": "The methods agree on the sign. In r²SCAN, PBEsol and RPBE it raises the work of this parting, which isn't the easiest. They span 0.07 eV, or 23% of the largest."}}, "structure": {"about": "The lowest form at the interface, relaxed in r²SCAN, in Å, from the guest outwards. The interface is normal to z.", "cell": [[6.001, 6.001, 0.0], [-6.001, 6.001, 0.0], [0.0, 0.0, 23.593]], "atoms": "P 0.00 0.00 0.00; Al 0.44 -0.62 -2.24; Al 1.22 2.01 0.67; Al 1.70 -1.77 0.13; Al -2.12 -1.25 0.67; Al -1.54 1.35 -1.80; Ti -0.43 0.28 2.75; Cu -0.59 -2.76 -0.55; N 0.99 -1.16 2.71; Al -2.33 2.15 0.64; N 0.99 1.83 2.63; Cu -0.51 3.38 -0.48; N -1.99 -1.15 2.61; Al 1.58 2.38 -2.01; Cu -3.57 0.32 -0.50; Al -2.58 -1.76 -1.96; Ti 2.48 0.30 2.77; N -2.01 1.85 2.56; Ti -0.47 -2.63 2.78; Cu 2.49 0.32 -3.09; Cu -0.52 -2.69 -3.06; Al 3.45 -1.66 -1.93; Al 4.15 -0.90 0.66; Ti -0.53 3.32 2.73; Al 3.90 1.82 0.71; Al 1.51 -3.62 -1.93; Ti -3.47 0.37 2.74; Al 0.82 -4.31 0.71; Cu -0.53 3.30 -2.99; Ti 2.44 -2.58 2.76; Al 0.43 1.28 -4.30; Al -1.47 -0.63 -4.27; Cu -3.51 0.33 -2.98; N -0.50 0.34 4.78; N 4.01 -1.16 2.68; Al 1.00 4.83 0.75; Al 1.59 -1.77 -4.39; Ti 2.53 3.31 2.79; Al 4.46 1.26 -1.95; N 0.99 -4.16 2.67; Ti 1.01 -1.16 4.83; N 4.01 1.86 2.71; Ti 1.00 1.87 4.78; Ti -2.02 -1.15 4.77; N 2.51 0.34 4.81; Al -2.55 2.35 -4.23; Ti -2.01 1.85 4.75; N -0.50 -2.66 4.82; N 1.00 4.85 2.69; Al 0.39 5.39 -1.90; N -0.50 3.34 4.80; N -3.50 0.34 4.81; Al 3.45 2.35 -4.30; Cu 2.48 0.32 -5.50; N 2.50 -2.66 4.82; Cu -0.51 -2.68 -5.48; Ti 5.46 0.36 2.79; Al 1.52 4.28 -4.21; Al 4.52 -0.64 -4.28; Ti 4.03 -1.17 4.80; N 2.50 3.34 4.82; Al 0.42 -4.73 -4.26; Cu -0.52 3.31 -5.43; Ti 1.01 -4.18 4.79; Cu -3.51 0.32 -5.40; Ti 4.00 1.84 4.81; Al 0.45 -0.63 -6.71; Ti 1.00 4.84 4.78; Ti -0.49 0.34 6.91; Al -1.47 1.28 -6.66; N 1.00 -1.16 6.97; Al 1.52 2.36 -6.68; N 1.00 1.84 6.95; N -2.00 -1.16 6.95; N 5.50 0.34 4.83; Al -2.55 -1.72 -6.68; Ti 2.50 0.34 6.93; Ti -0.49 -2.65 6.92; N -1.99 1.84 6.94; Ti -0.50 3.33 6.92; Al 3.46 -1.72 -6.70; Al 1.52 -3.65 -6.67; Ti -3.49 0.34 6.92; Ti 2.50 -2.66 6.92; Ti 2.51 3.34 6.92; N 4.00 -1.16 6.96; N 1.01 -4.16 6.95; Al 4.54 1.28 -6.70; N 4.01 1.84 6.96; Cu 2.50 0.33 -7.88; Cu -0.51 -2.68 -7.87; N 1.00 4.84 6.95; Cu -0.50 3.33 -7.84; Al 0.46 5.35 -6.64; Cu -3.51 0.33 -7.83; Ti 5.50 0.34 6.92; N -0.50 0.34 8.99; Ti 1.00 -1.15 9.03; Al 0.45 1.29 -9.08; Al -1.46 -0.62 -9.07; Ti 1.01 1.85 9.03; Ti -2.01 -1.17 9.03; N 2.50 0.34 9.01; Al 1.54 -1.71 -9.09; N -0.50 -2.66 9.01; Ti -1.99 1.83 9.03; N -0.50 3.34 9.01; N -3.50 0.34 9.01; N 2.50 -2.66 8.99; Al -2.55 2.37 -9.06; N 2.50 3.34 8.99; Ti 4.00 -1.17 9.03; Ti 1.01 -4.15 9.03; Al 3.45 2.38 -9.09; Ti 4.01 1.83 9.03; Al 1.54 4.30 -9.06; Al 4.55 -0.63 -9.07; Al 0.45 -4.71 -9.07; Ti 1.00 4.85 9.03; N 5.51 0.34 8.99; Cu 2.50 0.34 -10.26; Cu -0.50 -2.67 -10.26; Cu -0.50 3.34 -10.25; Cu -3.50 0.34 -10.24; Cu 2.50 0.34 10.93; Cu -0.50 -2.66 10.93; Cu -0.50 3.34 10.93; Cu -3.50 0.34 10.93; Al 0.50 -0.66 -11.47; Al -1.49 1.33 -11.47; Al 1.51 2.34 -11.47; Al -2.50 -1.67 -11.47; Al 3.50 -1.67 -11.47; Al 1.51 -3.66 -11.47; Al 4.51 1.33 -11.47; Al 0.50 5.34 -11.47"}, "run_times": ["relaxations with the learned potential PET-MAD, which propose the guest's sites, 3 runs (96 to 136 atoms): 83 to 293 s each on 16 vCPUs (AMD EPYC, Intel Xeon).", "r²SCAN relaxation, 16 runs (96 to 136 atoms): 77 to 1,183 s each on 8 vCPUs (AMD EPYC, Intel Xeon).", "r²SCAN single point, with a search for lower electronic states, in the DFT code, 2 runs (96 atoms): 359 to 537 s each on 8 vCPUs (AMD EPYC).", "PBEsol stresses of the perfect crystal, for its lattice, in the DFT code (6 atoms): 51 s on 16 vCPUs (AMD EPYC).", "PBEsol single point, with a search for lower electronic states, in the DFT code, 2 runs (96 atoms): 186 to 279 s each on 8 vCPUs (Intel Xeon).", "RPBE stresses of the perfect crystal, for its lattice, in the DFT code (6 atoms): 49 s on 16 vCPUs (AMD EPYC).", "RPBE single point, with a search for lower electronic states, in the DFT code, 2 runs (96 atoms): 194 to 235 s each on 8 vCPUs (AMD EPYC).", "r²SCAN single point, with a search for lower electronic states, in the DFT code (136 atoms): 794 s on 16 vCPUs (AMD EPYC).", "r²SCAN single point, with a search for lower electronic states, in the DFT code, 4 runs (136 atoms): 46 to 65 s each on one H100.", "PBEsol single point, with a search for lower electronic states, in the DFT code, 4 runs (136 atoms): 23 to 34 s each on one H100.", "PBEsol single point, with a search for lower electronic states, in the DFT code (136 atoms): 371 s on 16 vCPUs (AMD EPYC).", "RPBE single point, with a search for lower electronic states, in the DFT code, 4 runs (136 atoms): 26 to 33 s each on one H100.", "RPBE single point, with a search for lower electronic states, in the DFT code (136 atoms): 401 s on 16 vCPUs (AMD EPYC).", "r²SCAN single point, with a search for lower electronic states, in the DFT code (136 atoms): 48 s on one H200.", "PBEsol single point, with a search for lower electronic states, in the DFT code (136 atoms): 27 s on one H200.", "RPBE single point, with a search for lower electronic states, in the DFT code (136 atoms): 24 s on one H200."]}